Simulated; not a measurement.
{"formula": "CaSO4", "space_group": "P2_1/c", "property": "electric field gradients and quadrupole couplings", "method": {"name": "r²SCAN", "program": "dft", "known_error": "In our tests on 74 crystals, 83 quadrupole couplings of various elements lay typically 10% from the measured ones, and within 25% four times in five, though small ones can be far off."}, "notes": ["The gradients are for atoms at rest. Vzz is the tensor's principal value of largest size. A coupling is the size of eQVzz/h, for the isotope's tabulated quadrupole moment Q (Stone, IAEA, INDC(NDS)-0833, 2021). A site's number counts its element's sites in the structure's order.", "The remaining notes are on the crystal's structure and ground state.", "A real form can lie above another if it is made at high pressure or temperature. DFT can also misrank two forms, as r²SCAN puts rutile above anatase, and hcp Co above bcc.", "The gap in r²SCAN is typically 20 to 30% too narrow, by our tests."], "structure": {"cell": {"a": 6.357, "b": 6.893, "c": 8.092, "beta": 126.53}, "sites": [["Ca", "4e", 0.1847, 0.1555, 0.2809], ["S", "4e", 0.3104, 0.662, 0.1965], ["O", "4e", 0.1306, 0.6678, 0.6205], ["O", "4e", 0.1944, 0.5096, 0.2481], ["O", "4e", 0.3329, 0.6011, 0.0324], ["O", "4e", 0.4214, 0.2096, 0.1253]], "relaxed_in": "r²SCAN", "starting_structure": "a calculated one from the Materials Project"}, "values": {"sites": {"Ca": {"Vzz_1e21_V_per_m2": 1.7, "asymmetry": 0.49, "isotope": "43Ca", "quadrupole_coupling_size_MHz": 1.68, "highest_NQR_line_MHz": 0.351}, "S": {"Vzz_1e21_V_per_m2": -0.45, "asymmetry": 0.32, "isotope": "33S", "quadrupole_coupling_size_MHz": 0.762, "highest_NQR_line_MHz": 0.387}, "O1": {"Vzz_1e21_V_per_m2": 13.4, "asymmetry": 0.12, "Vzz_axis": "towards a neighbouring S", "isotope": "17O", "quadrupole_coupling_size_MHz": 8.28, "highest_NQR_line_MHz": 2.48}, "O2": {"Vzz_1e21_V_per_m2": 13.5, "asymmetry": 0.15, "Vzz_axis": "towards a neighbouring S", "isotope": "17O", "quadrupole_coupling_size_MHz": 8.34, "highest_NQR_line_MHz": 2.49}, "O3": {"Vzz_1e21_V_per_m2": 13.3, "asymmetry": 0.06, "Vzz_axis": "towards a neighbouring S", "isotope": "17O", "quadrupole_coupling_size_MHz": 8.22, "highest_NQR_line_MHz": 2.46}, "O4": {"Vzz_1e21_V_per_m2": 13.4, "asymmetry": 0.09, "Vzz_axis": "towards a neighbouring S", "isotope": "17O", "quadrupole_coupling_size_MHz": 8.31, "highest_NQR_line_MHz": 2.49}}}, "ground_state": {"method": "r²SCAN", "program": "dft", "energy_above_hull_meV_per_atom": 14, "magnetic_order": "none"}, "notes_on_the_results": {"notes": ["By Löwdin's projections, O1's p orbital along the axis of Vzz holds 1.44 electrons, and the two across it 1.78 each on average; O2's p orbital along the axis of Vzz holds 1.45 electrons, and the two across it 1.78 each on average; O4's p orbital along the axis of Vzz holds 1.45 electrons, and the two across it 1.78 each on average. These counts move charge from anions to cations, so they compare only between sites with like neighbours, and to about 0.03 electron. In our tests such counts followed large changes of a gradient, but not always those of about 10%.", "The remaining notes are on the crystal's structure and ground state.", "The crystal lies 14 meV per atom above another structure of this formula, a measured one (COD 9017811) in space group Cmcm."]}, "run_times": {"this_property": ["r²SCAN single point with electric field gradients (24 atoms, 144 k-points): 10 s on 16 vCPUs (AMD EPYC).", "r²SCAN single point (24 atoms, 144 k-points): 16 s on 16 vCPUs (AMD EPYC).", "Together these used 6.9 vCPU-minutes."]}}